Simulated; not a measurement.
{"formula": "K2MgNp2S6", "space_group": "C2/m", "property": "orbital make-up of the electronic states", "method": {"name": "r²SCAN+rVV10, with Löwdin's projections of the states", "program": "our DFT code", "known_error": "In our tests on 61 crystals, our DFT code and VASP agreed within 0.05 eV on a centre and 1 point on a share nine times in ten, but another choice of orbitals often changes a share by 10 to 60% of itself, and typically moves a centre by 0.1 eV, or by 0.3 for an early metal's d and 0.7 for a metal's p."}, "notes": ["Our DFT code projects the states on free atoms' orbitals, made orthogonal by Löwdin's method, and our own script averages over energy, so counts and shares are approximate.", "The remaining notes are on the crystal's structure and ground state.", "A partly filled 5f shell has several states in r²SCAN, and a calculation can end in one that is up to 0.1 eV per atom above the lowest, with another gap and another ranking of the magnetic orders.", "The ground state's moments on neptunium are the spins alone, without the orbital moments that spin–orbit coupling brings. The real moments on neptunium, and their order, may be quite different, or they may vanish.", "r²SCAN puts the filled 5f levels of neptunium too high and the empty ones too low, so the real gap may be much wider than r²SCAN's.", "With spin–orbit coupling a gap in r²SCAN+rVV10 is usually too narrow, so it needn't be nearer the real one than the gap without.", "r²SCAN+rVV10 can choose the wrong magnetic order, or give one to a crystal that really has none."], "values": {"filled_shells": null, "shares_of_the_band_edges_percent": null}, "structure": {"cell": {"a": 6.825, "b": 11.831, "c": 7.709, "beta": 106.79}, "sites": [["K", "4g", 0, 0.1643, 0], ["Mg", "2c", 0, 0, 0.5], ["Np", "4h", 0, 0.334, 0.5], ["S", "4i", 0.2623, 0, 0.3065], ["S", "8j", 0.23, 0.1673, 0.6963]], "relaxed_in": "r²SCAN+rVV10", "starting_structure": "a calculated one from the Alexandria database"}, "ground_state": {"method": "r²SCAN+rVV10", "program": "our DFT code", "energy_above_hull_meV_per_atom": 30, "magnetic_order": "antiferromagnetic"}, "notes_on_the_results": {"notes": ["A run for this analysis departs from the ground state's: the energy differs by over 25 meV per atom and the gap between the same k-points is 0.59 eV in place of 1.14. So one of the two isn't converged, or they are in different states. For that reason its figures, which follow, don't count as the crystal's values. Filled states per atom, of the shells that this analysis covers, with their centre, and in brackets their mean energies around the 10% and the 90% mark: K 3p, 6.0 electrons at −13.52 eV (−13.65 to −13.22); Np 6d, 2.3 electrons at −4.40 eV (−12.07 to −1.83); Np 5f, 3.9 electrons at −0.81 eV (−2.14 to −0.08); S 3p, 4.7 electrons at −2.26 eV (−3.52 to −1.36). Energies are from the valence-band top, and states are counted down to −12 eV, or −17 for K 3p, Np 6d and S 3p. A shell may have gaps between its marks, and a little weight in a distant band can pull either one far out. The d shell of Np is wide enough to take in part of its neighbours' states, so its count can be too high. The highest energy at which K 3p holds most of the states is −13.38 eV, and the next band begins 0.55 eV above that. In reality the 5f states of Np are much changed by spin–orbit coupling and by correlation, which are left out, so their figures are only a rough guide.", "A run for this analysis departs from the ground state's: the energy differs by over 25 meV per atom and the gap between the same k-points is 0.59 eV in place of 1.14. So one of the two isn't converged, or they are in different states. For that reason its figures, which follow, don't count as the crystal's values. States within 0.3 eV of the valence-band top: 79% Np 5f, 16% S 3p and 3% Np 6d. The highest filled state itself is 76% Np 5f, 15% S 3p, 5% Np 6d and 3% in other orbitals. The d shell of Np is wide enough to take in part of its neighbours' states, so its share can be too high. States within 0.3 eV of the conduction-band bottom: 63% Np 5f, 30% S 3p, 4% Np 6d and 3% in other orbitals. The lowest empty state itself is 61% Np 5f, 35% S 3p and 3% Np 6d. The analysis covers only Np 6d, Np 5f and S 3p, so any other shell, such as the s of K, Mg and Np, counts among the other orbitals, however large its part. In reality the 5f states of Np are much changed by spin–orbit coupling and by correlation, which are left out, so their figures are only a rough guide."]}, "run_times": {"this_property": ["Our DFT code, r²SCAN+rVV10 single point with density of states, 2 runs (22 atoms, 360-point k-mesh for the density of states, spin-polarised): 3.0 min (48 k-points) and 3.7 min (75 k-points) on 16 vCPUs (Intel Xeon)."]}}